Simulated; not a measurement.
{"formula": "Na4U3MoN8", "space_group": "R-3m", "property": "orbital make-up of the electronic states", "method": {"name": "r²SCAN, with Löwdin's projections of the states", "program": "our DFT code", "known_error": "In our tests on 61 crystals, our DFT code and VASP agreed within 0.05 eV on a centre and 1 point on a share nine times in ten, but another choice of orbitals often changes a share by 10 to 60% of itself, and typically moves a centre by 0.1 eV, or by 0.3 for an early metal's d and 0.7 for a metal's p."}, "notes": ["Our DFT code projects the states on free atoms' orbitals, made orthogonal by Löwdin's method, and our own script averages over energy, so counts and shares are approximate.", "A shell's centre is the mean energy of the middle 80% of its filled states, over all its element's atoms, and its marks are the means around their 10% and 90% points. Its count includes its share of the bonds, so a formally empty shell has one too.", "What a shell has below the lowest energy that is counted, as in the 2s bands of N, O and F, is left out, so its count can be short.", "Energies are from the valence-band top, and states are counted down to −12 eV. A shell may have gaps between its marks, so its centre is a mean and needn't be a level. Weight in a distant band can pull a mark far out, and the centre too.", "In reality the 5f states of U are much changed by spin–orbit coupling and by correlation, which are left out, so their figures are only a rough guide.", "The shares of the highest filled and the lowest empty state are means over any states that are degenerate with them. Those within 0.3 eV can differ, since a flatter band nearby can outweigh that state.", "The rest of the states lies in shells that aren't named, such as most elements' outer s, or in no orbital, as between the atoms. Most metals' empty p shells aren't projected on, so their neighbours' counts and shares take in part of that weight.", "The d shell of U is wide enough to take in part of the neighbours' states, so its weight in the filled states can be too high.", "The remaining notes are on the crystal's structure and ground state.", "A partly filled 5f shell has several states in r²SCAN, and a calculation can end in one that is up to 0.1 eV per atom above the lowest, with another gap and another ranking of the magnetic orders. In our tests against measurement, r²SCAN bound U₂N₃ too strongly, by 0.12 to 0.15 eV per atom, though it had UN's formation energy right.", "The ground state's moments on uranium are the spins alone, without the orbital moments that spin–orbit coupling brings. The real moments on uranium, and their order, may be quite different, or they may vanish.", "r²SCAN puts the filled 5f levels of uranium too high and the empty ones too low, so the real gap may be much wider than r²SCAN's.", "The ground state's band edges weren't searched for again with spin–orbit coupling, so its gap with that may be too wide. The ground state's two gaps alone don't show whether spin–orbit coupling has inverted the bands.", "With spin–orbit coupling a gap in r²SCAN is usually too narrow, unless the bands are inverted, so it needn't be nearer the real one than the gap without.", "r²SCAN can choose the wrong magnetic order, or give one to a crystal that really has none."], "caution": "The crystal's structure or ground state is in some doubt; see the notes after the results.", "structure": {"cell": {"a": 6.795, "c": 16.838}, "sites": [["Na", "3a", 0, 0, 0], ["Na", "9e", 0.5, 0, 0], ["U", "9d", 0.5, 0, 0.5], ["Mo", "3b", 0, 0, 0.5], ["N", "6c", 0, 0, 0.2301], ["N", "18h", 0.1636, 0.8364, 0.1045]], "relaxed_in": "r²SCAN", "starting_structure": "a calculated one from the Alexandria database"}, "values": {"filled_shells": {"U 6d": {"electrons_per_atom": 1.9, "centre_eV": -4.05, "lower_mark_eV": -5.2, "upper_mark_eV": -2.3}, "U 5f": {"electrons_per_atom": 2.6, "centre_eV": -2.18, "lower_mark_eV": -4.0, "upper_mark_eV": -0.1}, "Mo 4d": {"electrons_per_atom": 4.3, "centre_eV": -2.57, "lower_mark_eV": -4.7, "upper_mark_eV": -0.2}, "N 2p": {"electrons_per_atom": 3.9, "centre_eV": -3.26, "lower_mark_eV": -4.8, "upper_mark_eV": -1.7}}, "shares_within_0.3_eV_of_the_valence_band_top_percent": {"U 5f": 49, "Mo 4d": 31, "N 2p": 14, "U 6d": 2, "the rest": 3}, "shares_within_0.3_eV_of_the_conduction_band_bottom_percent": {"U 5f": 88, "Mo 4d": 6, "N 2p": 3, "U 6d": 1, "the rest": 2}, "shares_of_the_highest_filled_state_percent": {"U 5f": 69, "Mo 4d": 19, "N 2p": 10, "U 6d": 2, "the rest": 2}, "shares_of_the_lowest_empty_state_percent": {"U 5f": 91, "Mo 4d": 3, "N 2p": 3, "U 6d": 1, "the rest": 2}}, "ground_state": {"method": "r²SCAN", "program": "our DFT code", "energy_above_hull_meV_per_atom": 69, "magnetic_order": "antiferromagnetic", "kind_of_order_is_decided_in_this_method": false}, "notes_on_the_results": {"notes": ["The remaining notes are on the crystal's structure and ground state.", "The magnetic order is undecided, since the states that were compared may fill their orbitals differently.", "In its magnetic order, a distortion strains the crystal by up to 0.8% and shifts atoms by up to 0.04 Å, which is averaged out in the structure that is given."]}, "run_times": {"this_property": ["Our DFT code, r²SCAN single point with density of states (64 atoms, 75 k-points, 405-point k-mesh for the density of states, spin-polarised): 30 min on 16 vCPUs (Intel Xeon)."]}}